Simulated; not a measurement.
{"material": "amorphous SiO₂/largely crystalline HfO₂ with an oxide layer of 50% Al and 50% Zr", "family": "dipole layers between amorphous silica and largely crystalline hafnia", "design": {"dopant": "Al", "codopant": "Zr", "share": 50}, "added_cations_1e14_per_cm2": {"Al": 3.63, "Zr": 3.63}, "method": "Learned potentials made this structure. NEP89 quenched the two films, and PET-MAD relaxed them, and then, with every mass set to 25 u, melted the middle of the stack at 5000 K, held it at 3200 K for 4.5 ps, cooled it to 1400 K in 9 ps and then to 100 K, and relaxed it. r²SCAN at 500 eV (PAW, Γ point, dipole correction) then relaxed it for up to 12 steps, towards 0.12 eV/Å. Atoms tagged 0 stayed where the potentials put them, and those tagged 2 moved as one body. The undoped stacks' and crystalline oxides' values were calculated beforehand in the DFT code, with the same PAW files. A threshold shift is the vacuum step of a blank, which is the same stack with a layer of HfO₂, less this stack's.", "check_against_measurements": "This method missed its check: for six elements, differences between mean shifts were 0.32 V off, where 0.25 was allowed and predicting no change gives 0.44. That supports a large change's direction, and not its size. The other quantities are unchecked. Measured with Al alone, in other stacks: +40 mV for each 10¹⁴/cm² (Suarez-Segovia et al., IEEE Electron Device Letters), and +0.12 V for 0.56 nm of its oxide (Zheng et al., IEEE Transactions on Electron Devices, 2022). No measured shift was compared for Zr.", "limits": "There is no silicon channel, gate metal or fixed charge, and the layer was put at the interface by hand. The potentials have no explicit long-range electrostatics. PET-MAD's energies favour large dipoles more than r²SCAN's do, so it probably exaggerates differences between layers. The slab's free faces can set its gap. The melt's height is fixed by an assumed volume for each oxide, which the added thickness mostly repeats.", "note": "This is one small glass. Its step scatters from glass to glass by 0.6 to 1.2 V, depending on the layer, so only the mean of many is a prediction. A state's shares are as the DFT code divides it among the atoms, and another division would give other shares.", "zero_of_the_shifts": "The blank only adds HfO₂ to HfO₂, which should shift nothing, yet its vacuum step lies 0.26 ± 0.05 V from that of the stack with no layer, for an unknown cause. So the zero of these shifts is unsure by about that much, and those from the blank were mostly more negative than the measured ones.", "threshold_shift_of_all_cells_V": {"mean": 0.092, "standard_error": 0.076, "cells": 128, "mean_from_the_stack_with_no_layer": 0.357}, "r2SCAN": {"vacuum_step_hafnia_less_silica_eV": -2.332, "slab_gap_eV": 3.998, "highest_filled_state_shares": {"O": 0.95, "Si": 0.05, "Hf": 0.0, "Zr": 0.0, "Al": 0.0}, "lowest_empty_state_shares": {"O": 0.33, "Si": 0.01, "Hf": 0.19, "Zr": 0.46, "Al": 0.01}, "threshold_shift_V": 0.388, "largest_force_left_eV_per_angstrom": 0.116, "dopants": {"Al": {"effective_coordination_number": 4.2, "oxygen_bond_angstrom": 1.805, "share_of_its_oxygens_on_Si": 0.29, "share_of_its_oxygens_on_Hf": 0.76}, "Zr": {"effective_coordination_number": 4.18, "oxygen_bond_angstrom": 2.02, "share_of_its_oxygens_on_Si": 0.2, "share_of_its_oxygens_on_Hf": 0.53}}, "Si_O_Si_bridges": 43, "oxygens_on_one_Si": 10, "O_O_bonds": 0}, "structure_from_the_learned_potentials": {"cell_angstrom": [10.5, 10.5, 29.0], "elements": "O O O O O Si Si O Si Si Si Si O O O O O O Si O O O Si O Si Si O Si Si O O O O O O Si O O O O Si O O O O Si Si Si O O O Si Si Si O O O O O O O Si O O O Si O O Si Si O O Hf Hf O Hf Hf O Hf O O O O O Hf O O O O Hf O O Hf Hf Hf Hf Hf O Hf O O Hf Hf O O O O O O O O Hf O O Hf O Hf O O O O O Hf O O Hf O O O O O Hf O O O O Hf O Hf O O O Hf O O O O O Zr O O O Zr Al Al Zr O Al O O Al O O Zr O O", "tags": "1110001010101101001111000100110001011100111010110101001111011100011100002121211222111211111221211111222121112222222222212111111221222111211212221111111111111111111111", "positions_angstrom": [[6.586, 0.594, 8.443], [1.242, 7.706, 9.819], [10.419, 8.102, 12.301], [3.056, 2.138, 5.316], [9.836, 2.84, 7.609], [6.588, 8.017, 8.566], [9.333, 6.906, 12.176], [6.633, 6.939, 7.362], [2.716, 8.213, 9.336], [5.746, 5.693, 6.874], [5.421, 4.134, 12.429], [9.728, 3.36, 6.054], [7.937, 0.627, 10.332], [3.96, 0.714, 13.272], [7.892, 8.933, 8.411], [3.051, 1.657, 10.967], [4.562, 0.267, 6.483], [6.863, 2.815, 7.549], [6.291, 6.94, 11.561], [0.946, 2.151, 12.372], [5.475, 2.533, 12.204], [6.381, 7.427, 10.032], [1.737, 2.535, 6.15], [1.404, 1.349, 7.226], [3.181, 6.99, 6.729], [0.684, 6.179, 10.04], [0.522, 5.616, 8.558], [4.098, 9.515, 7.35], [0.937, 9.362, 12.508], [2.504, 8.984, 12.937], [2.936, 9.624, 8.502], [5.341, 8.984, 8.239], [10.031, 4.957, 6.18], [1.112, 10.27, 11.18], [1.696, 6.51, 6.328], [1.431, 1.373, 11.052], [3.571, 8.23, 10.684], [1.562, 4.447, 13.64], [3.284, 7.019, 8.364], [5.412, 4.876, 8.235], [4.382, 1.347, 11.867], [0.65, 1.789, 9.685], [5.93, 5.345, 11.448], [1.871, 3.975, 6.918], [2.833, 6.585, 12.796], [6.883, 3.196, 5.954], [2.442, 5.092, 12.392], [9.389, 2.375, 16.029], [3.531, 8.483, 6.227], [10.317, 3.242, 15.004], [0.426, 2.668, 5.194], [3.558, 7.924, 12.263], [5.512, 3.273, 8.349], [0.095, 1.511, 8.181], [9.733, 6.198, 10.766], [7.758, 7.269, 12.188], [1.653, 5.218, 10.973], [9.504, 5.888, 13.45], [6.562, 4.777, 5.825], [5.321, 0.368, 10.939], [9.689, 0.76, 15.939], [8.068, 10.486, 8.784], [9.449, 0.382, 8.084], [4.343, 6.039, 6.149], [8.344, 2.953, 5.346], [6.377, 1.12, 9.98], [5.803, 2.657, 9.803], [5.17, 7.722, 12.492], [0.892, 5.282, 7.02], [4.426, 1.811, 6.107], [4.299, 2.592, 7.53], [5.72, 2.302, 5.259], [7.341, 1.836, 23.376], [0.285, 3.129, 19.603], [2.088, 0.693, 23.795], [0.512, 8.428, 19.609], [3.84, 1.843, 23.376], [9.218, 5.48, 16.173], [7.415, 3.17, 19.705], [2.085, 5.946, 23.803], [0.337, 3.096, 21.797], [9.088, 8.386, 23.745], [5.632, 4.624, 16.273], [6.664, 6.972, 15.037], [1.336, 0.986, 17.178], [5.592, 0.692, 23.799], [1.838, 1.996, 18.941], [4.106, 3.241, 17.55], [3.793, 4.248, 12.426], [9.004, 5.629, 18.248], [4.668, 1.499, 19.562], [0.335, 5.622, 21.989], [3.836, 7.096, 23.373], [8.838, 0.429, 18.578], [9.088, 9.754, 22.267], [2.466, 7.822, 16.397], [7.36, 8.155, 19.592], [5.586, 4.012, 20.151], [0.278, 5.604, 14.903], [9.129, 1.854, 19.953], [9.086, 5.944, 23.806], [0.337, 1.839, 23.376], [5.589, 9.757, 22.27], [1.132, 7.322, 17.979], [5.588, 5.948, 23.803], [2.142, 9.718, 20.138], [0.185, 10.135, 18.283], [2.016, 4.262, 20.184], [7.34, 0.371, 21.978], [5.587, 3.135, 23.75], [9.089, 3.131, 23.759], [2.087, 9.76, 22.267], [2.084, 8.387, 23.739], [0.337, 8.348, 21.786], [7.338, 7.093, 23.375], [0.337, 0.374, 21.981], [9.087, 4.503, 22.284], [7.347, 3.094, 21.797], [5.584, 8.389, 23.745], [5.987, 6.748, 19.881], [3.838, 8.348, 21.787], [2.024, 1.746, 15.292], [3.796, 3.234, 19.584], [3.597, 5.548, 18.673], [5.424, 9.31, 20.086], [3.818, 10.285, 19.17], [7.551, 7.069, 17.685], [7.342, 8.343, 21.789], [3.837, 5.621, 21.99], [3.257, 0.397, 17.348], [3.841, 0.374, 21.983], [5.588, 4.509, 22.281], [2.09, 3.134, 23.751], [0.924, 7.391, 15.109], [9.277, 7.177, 19.562], [1.46, 9.715, 16.044], [0.336, 7.095, 23.373], [2.017, 7.0, 20.239], [4.127, 7.309, 19.909], [9.086, 0.688, 23.797], [8.993, 9.606, 20.129], [7.34, 5.62, 21.989], [2.085, 4.507, 22.279], [3.84, 3.096, 21.794], [7.528, 4.323, 18.092], [9.063, 4.41, 20.113], [3.754, 8.327, 18.24], [4.001, 8.785, 15.469], [7.202, 8.401, 16.27], [0.426, 4.806, 18.352], [7.375, 9.578, 18.041], [8.912, 8.751, 15.57], [5.989, 2.524, 16.815], [10.349, 9.673, 15.238], [4.06, 4.955, 17.018], [7.255, 5.158, 15.246], [7.861, 2.871, 15.815], [1.182, 2.648, 13.994], [10.03, 2.392, 17.59], [6.368, 4.354, 13.707], [1.786, 5.794, 18.969], [2.861, 5.841, 16.134], [5.373, 1.047, 15.755], [3.622, 0.192, 15.155], [7.129, 1.713, 18.282], [0.276, 10.214, 13.673]]}, "structure_after_r2SCAN": {"cell_angstrom": [10.5, 10.5, 29.0], "elements": "O O O O O Si Si O Si Si Si Si O O O O O O Si O O O Si O Si Si O Si Si O O O O O O Si O O O O Si O O O O Si Si Si O O O Si Si Si O O O O O O O Si O O O Si O O Si Si O O Hf Hf O Hf Hf O Hf O O O O O Hf O O O O Hf O O Hf Hf Hf Hf Hf O Hf O O Hf Hf O O O O O O O O Hf O O Hf O Hf O O O O O Hf O O Hf O O O O O Hf O O O O Hf O Hf O O O Hf O O O O O Zr O O O Zr Al Al Zr O Al O O Al O O Zr O O", "tags": "1110001010101101001111000100110001011100111010110101001111011100011100002121211222111211111221211111222121112222222222212111111221222111211212221111111111111111111111", "positions_angstrom": [[6.565, 0.594, 8.482], [1.179, 7.786, 9.721], [10.394, 8.283, 12.199], [3.056, 2.138, 5.316], [9.836, 2.84, 7.609], [6.588, 8.017, 8.566], [9.33, 7.061, 12.139], [6.633, 6.939, 7.362], [2.689, 8.219, 9.312], [5.746, 5.693, 6.874], [5.319, 4.314, 12.535], [9.728, 3.36, 6.054], [7.927, 0.616, 10.358], [3.862, 0.923, 13.334], [7.892, 8.933, 8.411], [3.021, 1.837, 11.008], [4.562, 0.267, 6.483], [6.863, 2.815, 7.549], [6.263, 7.07, 11.59], [0.868, 2.377, 12.366], [5.416, 2.726, 12.267], [6.374, 7.464, 10.04], [1.737, 2.535, 6.15], [1.404, 1.349, 7.226], [3.181, 6.99, 6.729], [0.643, 6.267, 10.013], [0.522, 5.616, 8.558], [4.098, 9.515, 7.35], [0.903, 9.525, 12.506], [2.476, 9.144, 12.916], [2.936, 9.624, 8.502], [5.341, 8.984, 8.239], [10.031, 4.957, 6.18], [1.091, 10.462, 11.212], [1.696, 6.51, 6.328], [1.394, 1.558, 11.075], [3.494, 8.208, 10.688], [1.43, 4.696, 13.709], [3.284, 7.019, 8.364], [5.412, 4.876, 8.235], [4.343, 1.526, 11.921], [0.636, 1.891, 9.672], [5.85, 5.488, 11.536], [1.871, 3.975, 6.918], [2.822, 6.751, 12.931], [6.883, 3.196, 5.954], [2.359, 5.285, 12.483], [9.125, 2.67, 15.972], [3.531, 8.483, 6.227], [10.103, 3.597, 15.038], [0.426, 2.668, 5.194], [3.525, 8.056, 12.282], [5.512, 3.273, 8.349], [0.095, 1.511, 8.181], [9.69, 6.314, 10.736], [7.741, 7.389, 12.198], [1.635, 5.419, 11.031], [9.59, 6.131, 13.441], [6.562, 4.777, 5.825], [5.303, 0.502, 11.054], [9.603, 1.114, 15.808], [8.061, 10.487, 8.802], [9.449, 0.382, 8.084], [4.343, 6.039, 6.149], [8.344, 2.953, 5.346], [6.371, 1.141, 10.018], [5.816, 2.679, 9.814], [5.148, 7.907, 12.48], [0.892, 5.282, 7.02], [4.426, 1.811, 6.107], [4.299, 2.592, 7.53], [5.72, 2.302, 5.259], [6.895, 2.248, 23.371], [-0.132, 3.502, 19.581], [1.642, 1.104, 23.79], [0.08, 8.83, 19.606], [3.394, 2.254, 23.37], [8.944, 5.873, 16.168], [6.981, 3.621, 19.679], [1.639, 6.358, 23.798], [-0.109, 3.508, 21.792], [8.642, 8.798, 23.74], [5.164, 5.059, 16.229], [6.439, 7.353, 14.989], [0.959, 1.335, 17.144], [5.146, 1.104, 23.794], [1.435, 2.394, 18.939], [3.746, 3.594, 17.549], [3.688, 4.395, 12.543], [8.615, 6.052, 18.223], [4.241, 1.91, 19.662], [-0.111, 6.033, 21.984], [3.39, 7.508, 23.368], [8.416, 0.83, 18.596], [8.642, 10.165, 22.262], [2.143, 8.211, 16.499], [6.917, 8.555, 19.566], [5.157, 4.446, 20.133], [0.162, 5.926, 15.046], [8.689, 2.281, 19.947], [8.64, 6.356, 23.801], [-0.109, 2.251, 23.371], [5.143, 10.169, 22.265], [0.7, 7.689, 18.0], [5.142, 6.36, 23.798], [1.696, 10.126, 20.145], [-0.246, 10.509, 18.286], [1.59, 4.671, 20.18], [6.894, 0.783, 21.973], [5.141, 3.546, 23.745], [8.643, 3.542, 23.754], [1.641, 10.172, 22.262], [1.638, 8.799, 23.734], [-0.109, 8.759, 21.781], [6.892, 7.505, 23.37], [-0.109, 0.786, 21.976], [8.641, 4.915, 22.279], [6.901, 3.506, 21.792], [5.138, 8.8, 23.74], [5.544, 7.157, 19.857], [3.392, 8.76, 21.782], [1.8, 2.047, 15.286], [3.371, 3.627, 19.571], [3.14, 5.954, 18.591], [4.986, 9.703, 20.076], [3.394, 10.722, 19.21], [7.14, 7.465, 17.637], [6.896, 8.755, 21.784], [3.391, 6.032, 21.985], [2.914, 0.804, 17.39], [3.395, 0.786, 21.978], [5.142, 4.92, 22.276], [1.644, 3.545, 23.746], [0.47, 7.88, 15.2], [8.844, 7.599, 19.546], [1.213, 10.02, 16.151], [-0.11, 7.507, 23.368], [1.581, 7.382, 20.254], [3.68, 7.706, 19.929], [8.64, 1.099, 23.792], [8.537, 10.025, 20.137], [6.894, 6.032, 21.984], [1.639, 4.918, 22.274], [3.394, 3.508, 21.788], [7.141, 4.722, 17.986], [8.621, 4.838, 20.086], [3.273, 8.726, 18.278], [3.752, 9.089, 15.613], [6.814, 8.849, 16.212], [0.014, 5.174, 18.342], [6.961, 9.976, 18.028], [8.543, 9.24, 15.614], [5.668, 2.926, 16.763], [10.186, 9.708, 15.207], [3.571, 5.272, 16.956], [6.931, 5.559, 15.394], [7.584, 3.13, 15.818], [0.951, 2.948, 13.99], [9.648, 2.696, 17.586], [6.211, 4.596, 13.85], [1.351, 6.176, 18.981], [2.25, 6.12, 16.108], [5.09, 1.356, 15.835], [3.358, 0.511, 15.204], [6.674, 2.131, 18.313], [0.233, 10.331, 13.698]]}, "run_times": ["melt and quench of 2 cells with the learned potential PET-MAD, 64 runs (166 atoms): 2,160 to 4,729 s each on 4 vCPUs (Intel Xeon).", "r²SCAN relaxation, 128 runs (166 atoms): 83 to 837 s each on 16 vCPUs (AMD EPYC, Intel Xeon).", "HSE06 single point, 4 runs (166 atoms): 379 to 714 s each on 16 vCPUs (AMD EPYC, Intel Xeon)."]}